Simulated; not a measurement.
{"formula": "La2CoRuSi2", "space_group": "P-4m2", "property": "Mössbauer parameters", "of": {"nucleus": "99Ru"}, "method": {"name": "r²SCAN", "program": "dft", "known_error": "In our tests its isomer shifts missed 11 measured ones by 0.06 mm/s on average, of a range of 1.9."}, "notes": ["The parameters are for atoms at rest. Velocities are for the γ ray of 89.4 keV. The coupling is eQVzz, for the excited level's tabulated quadrupole moment Q of +231 mb (Stone, IAEA, INDC(NDS)-0833, 2021).", "The isomer shift is against Ru metal, from the density at the nucleus by a straight line that is fitted to the measured shifts of 11 sites. Four of those are complex ions, which we calculated in salts of our own choice. We haven't compared this nucleus's calculated couplings with measured ones.", "The remaining notes are on the crystal's structure and ground state.", "r²SCAN puts the magnetic metals Cr, Fe and Co too low in energy beside many of their compounds, so one that has been made can seem unstable, most of all where that element is among its competing phases."], "structure": {"cell": {"a": 4.1, "c": 7.403}, "sites": [["La", "2g", 0, 0.5, 0.3112], ["Co", "1a", 0, 0, 0], ["Ru", "1b", 0.5, 0.5, 0], ["Si", "2g", 0, 0.5, 0.8385]], "relaxed_in": "r²SCAN", "starting_structure": "a calculated one from the Open Quantum Materials Database"}, "values": {"sites": {"Ru": {"isomer_shift_mm_per_s": -0.15, "quadrupole_coupling_mm_per_s": -0.09, "Vzz_1e21_V_per_m2": -1.12, "asymmetry": 0, "Vzz_axis": "along c"}}}, "ground_state": {"method": "r²SCAN", "program": "dft", "energy_above_hull_meV_per_atom": 8, "magnetic_order": "none"}, "notes_on_the_results": {"notes": ["By Löwdin's projections, Ru's d orbitals hold 7.48 electrons, and dxy + dx²−y² − (dxz + dyz)/2 − dz² is −0.18, with z along the axis of Vzz. These counts move charge from anions to cations, so they compare only between sites with like neighbours, and to about 0.03 electron. A positive imbalance makes Vzz more positive, but uneven p orbitals, which aren't counted, often outweigh it."]}, "run_times": {"this_property": ["r²SCAN single point with electric field gradients (6 atoms, 3,150 k-points): 21 s on 16 vCPUs (AMD EPYC).", "r²SCAN single point with electric field gradients (6 atoms, 1,452 k-points): 33 s on 4 vCPUs (AMD EPYC).", "r²SCAN single point (6 atoms, 720 k-points): 26 s on 4 vCPUs (AMD EPYC).", "Together these used 9.5 vCPU-minutes."]}}